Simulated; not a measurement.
{"material": "amorphous SiO₂/largely crystalline HfO₂ with an oxide layer of Pr, at 3.6×10¹⁴ cations/cm²", "family": "thinner and thicker dipole layers between amorphous silica and largely crystalline hafnia", "design": {"dopant": "Pr", "codopant": null, "share": 50, "cations": 4}, "added_cations_1e14_per_cm2": {"Pr": 3.63}, "method": "Learned potentials made this structure. NEP89 quenched the two films, and PET-MAD relaxed them, and then, with every mass set to 25 u, melted the middle of the stack at 5000 K, held it at 3200 K for 4.5 ps, cooled it to 1400 K in 9 ps and then to 100 K, and relaxed it. r²SCAN in our DFT code at 500 eV (PAW, Γ point, dipole correction) then relaxed it for up to 12 steps, towards 0.12 eV/Å. Atoms tagged 0 stayed where the potentials put them, and those tagged 2 moved as one body. The undoped stacks' and crystalline oxides' values were calculated beforehand in our DFT code, with the same PAW files. A threshold shift is the vacuum step of a blank, which is the same stack with a layer of HfO₂, less this stack's. The learned potential is poor for open 4f shells, so it melted La in place of Pr, and only the DFT relaxation tells the two apart. There Pr is trivalent, with its 4f electrons held in the core, so their levels are left out of the gap. The blank's layer has as many cations as this one. What HSE06 adds to the blank is taken from a blank with eight. No cell was tested for whether bonds still join the silica to the hafnia.", "check_against_measurements": "At this dose the method failed its check. With La, Al and Y, mean shifts from the blank were 0.165 V off, where predicting no shift gives 0.166, though the three came out in the measured order. From the stack with no layer, which wasn't the check's zero, they were 0.05 V off. The measured values were interpolated or scaled from other doses, and the other elements and quantities are unchecked at this one. No measured shift was compared for Pr.", "limits": "There is no silicon channel, gate metal or fixed charge, and the layer was put at the interface by hand. The potentials have no explicit long-range electrostatics. PET-MAD's energies favour large dipoles more than r²SCAN's do, so it probably exaggerates differences between layers. The slab's free faces can set its gap. The melt's height is fixed by an assumed volume for each oxide, which the added thickness mostly repeats.", "note": "This is one small glass. Its step scatters from glass to glass by 0.6 to 1.2 V, depending on the layer, so only the mean of many is a prediction. A state's shares are as our DFT code divides it among the atoms, and another division would give other shares.", "caution": "Some of these results are doubtful; see the notes after them.", "zero_of_the_shifts": "The blank only adds HfO₂ to HfO₂, which should shift nothing, yet its vacuum step lies 0.21 ± 0.05 V from that of the stack with no layer, for an unknown cause. So the zero of these shifts is unsure by about that much, and those from the blank were mostly more negative than the measured ones.", "threshold_shift_of_all_cells_V": {"mean": -0.309, "standard_error": 0.072, "cells": 127, "mean_from_the_stack_with_no_layer": -0.095}, "r2SCAN": {"vacuum_step_hafnia_less_silica_eV": -1.145, "slab_gap_eV": 4.199, "highest_filled_state_shares": {"O": 0.94, "Si": 0.0, "Hf": 0.05, "Pr": 0.01}, "lowest_empty_state_shares": {"O": 0.4, "Si": 0.0, "Hf": 0.6, "Pr": 0.0}, "threshold_shift_V": -0.47, "largest_force_left_eV_per_angstrom": 0.1, "dopants": {"Pr": {"effective_coordination_number": 5.41, "oxygen_bond_angstrom": 2.403, "share_of_its_oxygens_on_Si": 0.57, "share_of_its_oxygens_on_Hf": 0.65}}, "Si_O_Si_bridges": 41, "oxygens_on_one_Si": 14, "O_O_bonds": 0}, "structure_from_the_learned_potentials": {"cell_angstrom": [10.5, 10.5, 28.0], "elements": "O O Si O O O O Si O O O Si O O O Si O Si Si O O O O O O O Si O Si Si O O O Si O O Si O Si O Si O O O O Si O O Si O Si O O O O Si O O Si O O Si Si O O Si Si O Si Si O O O O Hf O O O O O O O O O Hf Hf O Hf Hf O O Hf O Hf O O O Hf O Hf Hf O O O O O O Hf Hf O O O Hf Hf O O Hf O Hf O O Hf O O O Hf O O O O Hf Hf O Hf O O O Hf O O O O Hf Hf O O O Pr Pr Pr Pr O O O", "tags": "1000100110000110010010110010011010101111100110011111001110000100111100112212111222122212111221121121212122212211121212112222122111122211211121211111111111", "positions_angstrom": [[6.37, 8.94, 10.04], [10.329, 9.98, 5.551], [3.38, 1.358, 6.254], [6.757, 5.049, 8.448], [0.819, 9.358, 10.016], [6.169, 8.656, 5.751], [4.841, 9.188, 7.934], [3.228, 7.796, 13.292], [7.389, 7.552, 15.103], [3.032, 5.545, 5.326], [8.821, 7.913, 5.627], [7.364, 7.682, 6.295], [7.902, 3.769, 6.479], [8.26, 7.196, 10.439], [3.576, 1.857, 10.499], [0.332, 0.782, 6.37], [10.494, 8.426, 7.66], [4.411, 2.026, 9.138], [10.331, 9.633, 8.749], [9.469, 2.91, 8.476], [0.449, 2.51, 10.597], [4.723, 3.605, 9.076], [4.851, 5.492, 10.676], [5.61, 0.897, 9.225], [10.488, 4.592, 6.771], [1.016, 7.548, 5.361], [10.232, 3.652, 9.723], [3.54, 8.05, 5.989], [9.413, 3.357, 6.915], [3.353, 8.137, 16.346], [0.291, 2.893, 13.083], [0.295, 0.471, 7.973], [0.945, 4.611, 9.234], [10.304, 8.426, 6.029], [2.745, 8.39, 14.813], [1.853, 0.997, 5.934], [0.7, 8.512, 11.411], [6.695, 7.256, 17.968], [3.469, 0.554, 11.469], [8.067, 3.024, 12.994], [1.38, 2.536, 11.933], [9.912, 2.078, 6.047], [6.963, 6.157, 5.991], [6.799, 3.796, 10.829], [9.344, 4.738, 10.528], [3.625, 4.202, 6.092], [1.872, 6.428, 7.492], [2.121, 8.565, 12.311], [7.751, 8.357, 9.387], [3.85, 9.835, 10.397], [5.842, 4.561, 9.75], [10.365, 8.078, 15.335], [3.558, 1.579, 7.861], [3.666, 2.724, 5.403], [6.239, 5.259, 12.976], [5.143, 9.826, 9.395], [4.444, 0.416, 12.701], [4.324, 0.111, 5.787], [2.386, 6.914, 6.008], [5.187, 4.408, 6.46], [7.48, 7.823, 7.894], [9.426, 6.223, 11.183], [4.714, 9.126, 6.332], [2.556, 3.998, 7.316], [0.375, 6.956, 10.984], [6.728, 3.769, 12.489], [9.375, 2.581, 13.892], [1.955, 0.97, 12.122], [6.7, 4.818, 6.837], [1.29, 4.928, 7.728], [9.087, 6.144, 12.739], [8.805, 9.587, 9.298], [6.259, 5.81, 22.609], [1.009, 8.564, 20.849], [5.209, 1.273, 14.38], [1.0, 5.837, 20.658], [6.233, 9.78, 19.055], [2.515, 3.686, 12.046], [4.756, 7.909, 12.944], [4.513, 8.566, 20.837], [4.511, 0.591, 20.652], [6.259, 0.56, 22.605], [5.953, 10.065, 15.01], [2.756, 5.812, 22.603], [9.761, 9.684, 21.146], [8.007, 1.847, 22.242], [9.835, 4.659, 18.99], [8.008, 7.096, 22.239], [1.239, 0.693, 18.467], [0.888, 10.103, 16.832], [4.141, 9.434, 16.986], [4.509, 1.849, 22.236], [4.507, 3.315, 20.847], [4.436, 0.255, 18.528], [9.444, 1.064, 14.356], [9.758, 8.249, 22.674], [0.401, 5.318, 16.768], [7.829, 0.484, 18.529], [6.256, 8.252, 22.661], [8.025, 5.965, 18.553], [4.508, 7.101, 22.231], [10.111, 9.116, 12.405], [6.256, 3.002, 22.67], [6.424, 4.631, 19.008], [1.004, 3.312, 20.846], [9.756, 5.807, 22.609], [8.015, 8.561, 20.849], [4.108, 4.822, 12.406], [9.754, 4.431, 21.139], [9.755, 3.0, 22.667], [5.285, 3.039, 12.878], [4.628, 3.97, 16.983], [9.869, 8.795, 17.074], [2.755, 4.432, 21.139], [9.789, 10.215, 18.926], [2.762, 8.251, 22.66], [6.528, 3.248, 17.136], [9.762, 0.559, 22.618], [9.784, 3.619, 17.095], [9.764, 7.281, 18.387], [2.756, 3.001, 22.666], [2.762, 9.684, 21.135], [8.014, 0.586, 20.661], [4.51, 5.836, 20.654], [2.214, 4.249, 15.182], [1.007, 1.848, 22.238], [2.763, 0.56, 22.603], [3.078, 1.692, 18.223], [3.553, 1.625, 15.362], [5.997, 1.562, 18.117], [2.875, 3.05, 16.537], [6.259, 4.433, 21.141], [8.005, 3.308, 20.846], [1.006, 7.098, 22.238], [9.569, 3.676, 15.083], [8.439, 2.224, 17.738], [8.006, 5.836, 20.657], [1.02, 6.035, 18.48], [7.982, 4.744, 16.969], [2.655, 9.844, 19.096], [1.004, 0.589, 20.657], [4.666, 7.199, 16.135], [6.265, 9.684, 21.136], [6.334, 8.569, 16.29], [2.353, 7.354, 17.403], [2.849, 6.2, 13.24], [8.053, 9.662, 16.99], [0.572, 5.619, 14.453], [7.021, 7.545, 12.97], [4.573, 5.96, 18.232], [0.658, 10.067, 14.222], [2.564, 4.822, 18.893], [0.887, 2.418, 17.324], [6.471, 2.483, 15.368]]}, "structure_after_r2SCAN": {"cell_angstrom": [10.5, 10.5, 28.0], "elements": "O O Si O O O O Si O O O Si O O O Si O Si Si O O O O O O O Si O Si Si O O O Si O O Si O Si O Si O O O O Si O O Si O Si O O O O Si O O Si O O Si Si O O Si Si O Si Si O O O O Hf O O O O O O O O O Hf Hf O Hf Hf O O Hf O Hf O O O Hf O Hf Hf O O O O O O Hf Hf O O O Hf Hf O O Hf O Hf O O Hf O O O Hf O O O O Hf Hf O Hf O O O Hf O O O O Hf Hf O O O Pr Pr Pr Pr O O O", "tags": "1000100110000110010010110010011010101111100110011111001110000100111100112212111222122212111221121121212122212211121212112222122111122211211121211111111111", "positions_angstrom": [[6.342, 8.961, 10.042], [10.329, 9.98, 5.551], [3.38, 1.358, 6.254], [6.757, 5.049, 8.448], [0.815, 9.377, 10.004], [6.169, 8.656, 5.751], [4.841, 9.188, 7.934], [3.089, 7.821, 13.233], [7.226, 7.691, 15.039], [3.032, 5.545, 5.326], [8.821, 7.913, 5.627], [7.364, 7.682, 6.295], [7.902, 3.769, 6.479], [8.189, 7.204, 10.427], [3.472, 1.858, 10.454], [0.332, 0.782, 6.37], [10.494, 8.426, 7.66], [4.385, 2.037, 9.147], [10.331, 9.633, 8.749], [9.469, 2.91, 8.476], [0.436, 2.513, 10.564], [4.723, 3.605, 9.076], [4.799, 5.542, 10.635], [5.581, 0.909, 9.265], [10.488, 4.592, 6.771], [1.016, 7.548, 5.361], [10.219, 3.666, 9.714], [3.54, 8.05, 5.989], [9.413, 3.357, 6.915], [3.167, 8.232, 16.262], [0.212, 3.025, 13.003], [0.295, 0.471, 7.973], [0.934, 4.628, 9.232], [10.304, 8.426, 6.029], [2.593, 8.477, 14.717], [1.853, 0.997, 5.934], [0.62, 8.534, 11.382], [6.442, 7.392, 17.891], [3.376, 0.564, 11.429], [7.961, 3.033, 12.94], [1.339, 2.597, 11.914], [9.912, 2.078, 6.047], [6.963, 6.157, 5.991], [6.764, 3.867, 10.823], [9.312, 4.754, 10.494], [3.625, 4.202, 6.092], [1.872, 6.428, 7.492], [2.04, 8.654, 12.254], [7.72, 8.383, 9.378], [3.783, 9.839, 10.362], [5.807, 4.6, 9.737], [10.215, 8.156, 15.233], [3.558, 1.579, 7.861], [3.666, 2.724, 5.403], [6.141, 5.279, 12.985], [5.102, 9.839, 9.4], [4.373, 0.425, 12.641], [4.324, 0.111, 5.787], [2.386, 6.914, 6.008], [5.187, 4.408, 6.46], [7.48, 7.823, 7.894], [9.363, 6.235, 11.145], [4.714, 9.126, 6.332], [2.556, 3.998, 7.316], [0.307, 6.976, 10.958], [6.622, 3.793, 12.468], [9.307, 2.669, 13.81], [1.887, 1.019, 12.139], [6.7, 4.818, 6.837], [1.29, 4.928, 7.728], [8.995, 6.156, 12.696], [8.798, 9.589, 9.291], [6.004, 5.97, 22.47], [0.754, 8.724, 20.709], [5.018, 1.384, 14.31], [0.746, 5.996, 20.518], [5.993, 9.924, 18.916], [2.484, 3.736, 11.992], [4.625, 7.807, 12.882], [4.258, 8.726, 20.698], [4.257, 0.75, 20.513], [6.005, 0.72, 22.465], [5.752, 10.21, 14.985], [2.502, 5.971, 22.464], [9.507, 9.844, 21.007], [7.753, 2.007, 22.102], [9.594, 4.806, 18.859], [7.753, 7.256, 22.1], [0.996, 0.825, 18.331], [0.663, 10.236, 16.683], [3.924, 9.54, 16.879], [4.254, 2.008, 22.096], [4.253, 3.474, 20.707], [4.2, 0.397, 18.394], [9.419, 1.163, 14.29], [9.504, 8.408, 22.534], [0.203, 5.438, 16.657], [7.591, 0.622, 18.39], [6.002, 8.411, 22.521], [7.786, 6.103, 18.418], [4.254, 7.26, 22.091], [10.003, 9.118, 12.35], [6.002, 3.161, 22.531], [6.193, 4.758, 18.867], [0.75, 3.471, 20.706], [9.501, 5.966, 22.47], [7.76, 8.72, 20.709], [4.015, 4.939, 12.383], [9.499, 4.59, 21.0], [9.501, 3.159, 22.527], [5.149, 3.094, 12.781], [4.406, 4.089, 16.859], [9.642, 8.931, 16.929], [2.501, 4.592, 21.0], [9.557, 10.342, 18.791], [2.508, 8.41, 22.521], [6.309, 3.384, 17.003], [9.508, 0.718, 22.479], [9.561, 3.754, 16.982], [9.529, 7.416, 18.23], [2.502, 3.16, 22.527], [2.507, 9.843, 20.996], [7.76, 0.745, 20.522], [4.255, 5.996, 20.514], [2.049, 4.347, 15.065], [0.752, 2.007, 22.099], [2.509, 0.719, 22.463], [2.841, 1.826, 18.112], [3.337, 1.708, 15.258], [5.766, 1.688, 17.957], [2.658, 3.155, 16.42], [6.004, 4.592, 21.001], [7.751, 3.467, 20.707], [0.751, 7.258, 22.098], [9.425, 3.803, 14.969], [8.21, 2.368, 17.626], [7.752, 5.995, 20.518], [0.792, 6.176, 18.358], [7.765, 4.888, 16.829], [2.408, 9.987, 18.958], [0.75, 0.749, 20.518], [4.466, 7.284, 16.041], [6.011, 9.843, 20.996], [6.126, 8.683, 16.209], [2.154, 7.462, 17.305], [2.61, 6.26, 13.167], [7.83, 9.789, 16.872], [0.381, 5.762, 14.375], [6.93, 7.504, 12.891], [4.338, 6.037, 18.102], [0.584, 10.121, 14.138], [2.319, 4.95, 18.778], [0.656, 2.55, 17.212], [6.288, 2.618, 15.241]]}, "notes_on_the_results": {"known_limit": "Where our DFT code holds a lanthanide's 4f shell in the core, it uses pslibrary's PAW files with an added f projector. That projector was set by agreement with VASP, so a repeat in VASP isn't wholly independent. "}, "run_times": ["melt and quench of 2 cells with the learned potential PET-MAD, 64 runs (154 atoms): 2,975 to 7,373 s each on 4 vCPUs (AMD EPYC, Intel Xeon).", "r²SCAN relaxation in our DFT code, 128 runs (154 atoms): 126 to 710 s each on 16 vCPUs (AMD EPYC, Intel Xeon).", "HSE06 single point in our DFT code, 4 runs (154 atoms): 412 to 942 s each on 16 vCPUs (AMD EPYC, Intel Xeon)."]}